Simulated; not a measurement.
{"formula": "Cs3KSb2O5", "space_group": "Cm", "property": "relaxed structure and formation energy", "method": {"name": "r²SCAN+rVV10", "program": "dft"}, "notes": ["A learned potential took the relaxation's first steps, and DFT finished it. No distortion of lower symmetry was looked for, except any that an order of spins or orbitals brings, so the crystal may be unstable against one.", "The values with spin–orbit coupling rest on a further run, with no atom moved. All the others leave it out.", "The hull is built from a list of measured and predicted phases of these elements, in the same method. Most of those were relaxed by a learned potential and then loosely by DFT, which in a few left the potential's cell as it was.", "A label such as Cs1 counts that element's sites, in the structure's order.", "The formation energy is relative to bcc Cs, bcc K, rhombohedral Sb and O₂ molecules.", "Our list of phases has no other structure of this formula, so none was compared.", "The gap in r²SCAN+rVV10 is typically 20 to 30% too narrow, by our tests."], "values": {"formation_energy_eV_per_atom": -1.688, "energy_above_hull_meV_per_atom": 21, "cohesive_energy_eV_per_atom": 3.79, "band_gap_eV": 3.22, "gap_is_direct": false, "least_direct_gap_eV": 3.23, "density_g_per_cm3": 4.67, "volume_Å3_per_atom": 24.61, "magnetic_order": "none", "formation_energy_with_spin_orbit_eV_per_atom": -1.683, "band_gap_with_spin_orbit_eV": 3.19, "least_direct_gap_with_spin_orbit_eV": 3.19, "dimensions_of_bonding": 3, "is_polar": true, "nearest_neighbours_Å": {"Sb–O": 1.91, "K–O": 2.71, "Cs–O": 2.88}, "neighbours": {"Cs1": "6 O (2 at 3.00, 2 at 3.21 and 2 at 3.50 Å)", "Cs2": "4 O (2 at 2.88 and 2 at 3.00 Å) [CsO₄, all to one side, with angles of 80, 85, 94 and 161°; 2 more O at 3.81 Å]", "Cs3": "6 O (2 at 3.05, 2 at 3.11 and 2 at 3.16 Å)", "K": "5 O (2 at 2.71, 1 at 2.77 and 2 at 3.15 Å) [2 more O at 3.62 Å]", "Sb1 and Sb2": "3 O at 1.91 to 2.02 Å [SbO₃ trigonal pyramid]", "O1": "2 Sb at 2.02 Å (133° apart), 1 K at 2.77 Å and 2 Cs at 3.50 Å", "O2": "1 Sb at 1.91 Å, 4 Cs at 2.88 to 3.16 Å and 1 K at 3.15 Å", "O3": "1 Sb at 1.91 Å, 1 K at 2.71 Å and 3 Cs (1 at 3.00, 1 at 3.05 and 1 at 3.21 Å)"}, "shortest_distances_of_other_pairs_Å": {"K–Sb": 3.64, "Sb–Sb": 3.71, "Cs–Cs": 3.72, "Cs–K": 3.79, "Cs–Sb": 3.81}, "lowest_mixture_of_other_formulas": [{"formula": "Cs4Sb2O5", "space_group": "Pnma", "share_of_atoms": 0.75, "formation_energy_eV_per_atom": -1.707, "structure_is_by_analogy": true}, {"formula": "K4Sb2O5", "space_group": "Pnma", "share_of_atoms": 0.25, "formation_energy_eV_per_atom": -1.714, "structure_is_from": "the Materials Project"}], "energy_above_that_mixture_meV_per_atom": 21}, "structure": {"cell": {"a": 10.269, "b": 6.817, "c": 7.853, "beta": 99.93}, "sites": [["Cs", "2a", 0, 0, 0], ["Cs", "2a", 0.0184, 0, 0.5254], ["Cs", "2a", 0.3338, 0, 0.3529], ["K", "2a", 0.6688, 0, 0.6445], ["Sb", "2a", 0.3592, 0, 0.8507], ["Sb", "2a", 0.6644, 0, 0.1806], ["O", "2a", 0.5562, 0, 0.9402], ["O", "4b", 0.088, 0.2865, 0.2867], ["O", "4b", 0.357, 0.2178, 0.6963]], "relaxed_in": "r²SCAN+rVV10", "before_relaxation": {"source": "a calculated one from the Open Quantum Materials Database", "space_group": "Cm", "cell": {"a": 10.364, "b": 6.872, "c": 7.936, "beta": 99.01}, "sites": [["Cs", "2a", 0, 0, 0], ["Cs", "2a", 0.0117, 0, 0.5197], ["Cs", "2a", 0.3337, 0, 0.3516], ["K", "2a", 0.6682, 0, 0.6488], ["Sb", "2a", 0.3564, 0, 0.8489], ["Sb", "2a", 0.6637, 0, 0.1789], ["O", "2a", 0.5531, 0, 0.9414], ["O", "4b", 0.0905, 0.2848, 0.2896], ["O", "4b", 0.3572, 0.2191, 0.6951]]}}, "notes_on_the_results": {"notes": ["Through its 3 O, each Sb shares a corner with 1 Sb (Sb–O–Sb 133°). That count leaves out Cs and K.", "No moments survive from a start with parallel spins.", "The band gap is indirect, from Γ to a point near k = (0, 0.25, 0.5). The least direct gap lies at a point near k = (0, 0.25, 0.5). Here k is in the reciprocal axes of the conventional cell."], "on_the_method": {"known_error": "On compounds with a large volume per atom in our tests, it missed measured formation enthalpies by 0.06 eV per atom and volumes by 1.7% on average. Its competing phases and elements may have used any of our builds. Put on one zero, their energies agreed within 0.13 meV per atom in nine of ten, but about one magnetic run in fifty ended in another state."}}, "run_times": {"relaxation_and_ground_state": ["The learned potential PET-MAD, first guess at the structure, which DFT may not use (11 atoms): 12 s on 4 vCPUs (AMD EPYC).", "r²SCAN+rVV10 single point, 2 runs (11 atoms): 11 s (24 k-points) and 28 s (36 k-points, spin-polarised) on 4 vCPUs (Intel Xeon).", "r²SCAN+rVV10 single point (11 atoms, 144 k-points): 14 s on 16 vCPUs (Intel Xeon).", "r²SCAN+rVV10 relaxation (11 atoms, 36 k-points, 6 steps): 7 s on 16 vCPUs (AMD EPYC).", "r²SCAN+rVV10 single point with band energies, 2 runs (11 atoms, 36 k-points): 16 s (bands at 78 k-points) and 29 s (bands at 44 k-points) on 16 vCPUs (Intel Xeon).", "r²SCAN+rVV10 single point with band energies (11 atoms, 36 k-points, bands at 15 k-points): 14 s on 4 vCPUs (Intel Xeon).", "r²SCAN+rVV10+SOC single point with band energies (11 atoms, 24 k-points, bands at 12 k-points): 6 s on 16 vCPUs (AMD EPYC).", "Together these used 24 vCPU-minutes."]}}